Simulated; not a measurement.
{"formula": "Sn4SeS3", "space_group": "Pm", "property": "relaxed structure and formation energy", "method": {"name": "r²SCAN+rVV10", "program": "our DFT code", "known_error": "On layered crystals in our tests, it missed measured formation enthalpies by 0.08 eV per atom and volumes by 1.9% on average. Its competing phases and elements may have used any of our builds. Put on one zero, their energies agreed within 0.13 meV per atom in nine of ten, but about one magnetic run in fifty ended in another state."}, "notes": ["A learned potential took the relaxation's first steps, and DFT finished it. No distortion of lower symmetry was looked for, except any that an order of spins or orbitals brings, so the crystal may be unstable against one.", "The values with spin–orbit coupling rest on a further run, with no atom moved. All the others leave it out. In our tests on six compounds, our DFT code and VASP differed by 0.01 eV per atom on average in the coupling's effect on the formation energy.", "The hull is built from a list of measured and predicted phases of these elements, in the same method. Most of those were relaxed by a learned potential and then loosely by DFT, which in a few left the potential's cell as it was.", "A label such as Sn1 counts that element's sites, in the structure's order.", "The formation energy is relative to grey Sn, trigonal Se and orthorhombic S₈.", "Our list of phases has no other structure of this formula, so none was compared."], "caution": "Some of these results are doubtful; see the notes after them.", "values": {"formation_energy_eV_per_atom": -0.507, "energy_above_hull_meV_per_atom": 4, "cohesive_energy_eV_per_atom": 3.73, "band_gap_eV": 0.86, "gap_is_direct": false, "least_direct_gap_eV": 1.23, "density_g_per_cm3": 5.34, "volume_Å3_per_atom": 25.26, "magnetic_order": "none", "formation_energy_with_spin_orbit_eV_per_atom": -0.497, "band_gap_with_spin_orbit_eV": 0.83, "least_direct_gap_with_spin_orbit_eV": 1.2, "dimensions_of_bonding": 2, "is_polar": true, "nearest_neighbours_Å": {"Sn–S": 2.62, "Sn–Se": 2.75}, "neighbours": {"Sn1": "3 S (2 at 2.65 and 1 at 3.31 Å) and 1 Se at 2.77 Å [SnS₂Se trigonal pyramid; 2 more S at 3.47 Å]", "Sn2": "3 S (1 at 2.64 and 2 at 2.65 Å) and 1 Se at 3.41 Å [SnS₃ trigonal pyramid; 2 more S at 3.45 Å]", "Sn3": "1 S at 2.64 Å and 4 Se (2 at 2.75 and 2 at 3.32 Å)", "Sn4": "3 S (1 at 2.62 and 2 at 2.65 Å) [SnS₃ trigonal pyramid]", "Se": "6 Sn (3 at 2.75 to 2.77 and 3 at 3.32 to 3.41 Å)", "S1": "4 Sn (1 at 2.64, 2 at 2.65 and 1 at 3.31 Å)", "S2 and S3": "3 Sn at 2.62 to 2.65 Å"}, "shortest_distances_of_other_pairs_Å": {"Sn–Sn": 3.48}, "lowest_mixture_of_other_formulas": [{"formula": "SnS", "space_group": "Pnma", "share_of_atoms": 0.75, "formation_energy_eV_per_atom": -0.522, "structure_is_from": "the Materials Project"}, {"formula": "SnSe", "space_group": "Pnma", "share_of_atoms": 0.25, "formation_energy_eV_per_atom": -0.478, "structure_is_from": "the Materials Project"}], "energy_above_that_mixture_meV_per_atom": 4}, "measured": ["Measured on SnS0.75Se0.25 (alloy, orthorhombic, Pnma): smallest direct gap 1.2 eV (film, UV-Vis transmission)."], "structure": {"cell": {"a": 4.498, "b": 3.996, "c": 11.243, "beta": 90.02}, "sites": [["Sn", "1a", 0, 0, 0], ["Sn", "1a", 0.2268, 0, 0.5114], ["Sn", "1b", 0.4645, 0.5, 0.2675], ["Sn", "1b", 0.7296, 0.5, 0.7713], ["Se", "1a", 0.8785, 0, 0.2418], ["S", "1a", 0.3499, 0, 0.7413], ["S", "1b", 0.3758, 0.5, 0.0357], ["S", "1b", 0.8476, 0.5, 0.543]], "relaxed_in": "r²SCAN+rVV10", "before_relaxation": {"source": "a calculated one from the Open Quantum Materials Database", "space_group": "Pm", "cell": {"a": 4.47, "b": 4.064, "c": 11.463, "beta": 90.03}, "sites": [["Sn", "1a", 0, 0, 0], ["Sn", "1a", 0.2389, 0, 0.5088], ["Sn", "1b", 0.4659, 0.5, 0.2622], ["Sn", "1b", 0.7409, 0.5, 0.7628], ["Se", "1a", 0.8925, 0, 0.2399], ["S", "1a", 0.3508, 0, 0.7367], ["S", "1b", 0.3852, 0.5, 0.0332], ["S", "1b", 0.85, 0.5, 0.5368]]}}, "notes_on_the_results": {"notes": ["Through its 0 to 4 Se and 1 to 3 S, each Sn shares edges with 0 to 6 Sn, and corners with 8 to 12 Sn (Sn–S/Se–Sn 64 to 165°).", "The strongest bonds, judged by their lengths, form layers, and the shortest contact between those is Sn–S at 3.31 Å.", "The relaxed crystal is itself among the listed phases, one from OQMD.", "No moments survive from a start with parallel spins.", "The band gap is indirect, from a point near k = (0.47, 0, −0.09) to a point near k = (0, 0.33, 0). The least direct gap lies at a point near k = (0, 0.31, 0). Here k is in the reciprocal axes of the conventional cell.", "At its size, the gap in r²SCAN+rVV10 is typically 20 to 40% too narrow, by our tests, and can be under half the real one."]}, "run_times": {"relaxation_and_ground_state": ["The learned potential PET-MAD, first guess at the structure, which DFT may not use (8 atoms): 12 s on 4 vCPUs (AMD EPYC).", "Our DFT code, r²SCAN+rVV10 single point, 2 runs (8 atoms): 14 s (60 k-points) and 18 s (50 k-points, spin-polarised) on 4 vCPUs (AMD EPYC).", "Our DFT code, r²SCAN+rVV10 relaxation (8 atoms, 50 k-points, 10 steps): 39 s on 4 vCPUs (AMD EPYC).", "Our DFT code, r²SCAN+rVV10 relaxation (8 atoms, 196 k-points, 8 steps): 21 s on 16 vCPUs (AMD EPYC).", "Our DFT code, r²SCAN+rVV10 single point with band energies (8 atoms, 100 k-points, bands at 191 k-points): 17 s on 16 vCPUs (AMD EPYC).", "Our DFT code, r²SCAN+rVV10 single point with band energies, 2 runs (8 atoms, 100 k-points): 17 s (bands at 10 k-points) and 23 s (bands at 27 k-points) on 4 vCPUs (AMD EPYC).", "Our DFT code, r²SCAN+rVV10+SOC single point with band energies (8 atoms, 60 k-points, bands at 15 k-points): 15 s on 16 vCPUs (AMD EPYC).", "Together these used 22 vCPU-minutes."]}}